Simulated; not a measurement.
{"formula": "K2GeSe3", "space_group": "P-1", "property": "electronic permittivity and Born charges", "method": {"name": "HSE06 perturbation theory, with the ions held, on the structure from r²SCAN+rVV10", "program": "dft", "known_error": "In our tests of HSE06 on 19 crystals without moments, the electronic permittivity was typically 2% from the measured one, and at worst 35% too low."}, "notes": ["Those differ slightly, which adds to the error of any difference between the runs, and can by itself fail a check.", "The indices and the reflectance, at normal incidence, hold well below the gap and above the vibrations, and the polarisability is by Clausius and Mossotti's relation. A single permittivity is a mean over directions, and the single index and the reflectance follow from the mean electronic permittivity. The principal indices are listed lowest first, and the birefringence is their spread.", "Tensors have x along a and y in the plane of a and b, and a Born tensor is that of the atom at its site's listed position, with a row for each direction of the field. An element's sites are numbered in the structure's order.", "The structure's stability wasn't tested in HSE06.", "The remaining notes are on the crystal's structure and ground state.", "The gap in r²SCAN+rVV10 is typically 20 to 30% too narrow, by our tests."], "caution": "Some of these results are doubtful; see the notes after them.", "structure": {"cell": {"a": 6.811, "b": 7.371, "c": 8.497, "alpha": 74.47, "beta": 72.64, "gamma": 66.77}, "sites": [["K", "2i", 0.1004, 0.2023, 0.1176], ["K", "2i", 0.3563, 0.5368, 0.3146], ["Ge", "2i", 0.3594, 0.0596, 0.6872], ["Se", "2i", 0.1564, 0.3874, 0.716], ["Se", "2i", 0.2761, 0.9552, 0.4705], ["Se", "2i", 0.3708, 0.8132, 0.921]], "relaxed_in": "r²SCAN+rVV10", "starting_structure": "a calculated one from the Materials Project"}, "values": {"electronic_permittivity": 4.06, "refractive_index": 2.01, "principal_refractive_indices": [1.942, 2.014, 2.084], "birefringence": 0.143, "reflectance_below_the_gap": 0.113, "electronic_polarisability_Å3_per_formula_unit": 22.2, "electronic_permittivity_tensor": [[3.82, -0.09, -0.13], [-0.09, 4.07, 0.07], [-0.13, 0.07, 4.28]], "born_charges_e": [{"site": "K1", "mean": 1.22, "tensor": [[1.26, -0.09, -0.04], [-0.01, 1.12, 0.3], [-0.01, 0.15, 1.29]]}, {"site": "K2", "mean": 1.22, "tensor": [[1.13, 0.12, 0.02], [0.01, 1.3, -0.21], [-0.01, -0.11, 1.23]]}, {"site": "Ge", "mean": 2.34, "tensor": [[1.3, -0.11, -0.25], [-0.14, 2.52, 0.23], [-0.23, 0.3, 3.19]]}, {"site": "Se1", "mean": -1.63, "tensor": [[-1.14, 0.3, 0.14], [0.23, -2.37, -0.16], [0.16, -0.34, -1.37]]}, {"site": "Se2", "mean": -1.58, "tensor": [[-1.52, -0.19, 0.03], [-0.12, -1.13, -0.48], [0.07, -0.51, -2.08]]}, {"site": "Se3", "mean": -1.58, "tensor": [[-1.03, -0.02, 0.1], [0.02, -1.44, 0.32], [0.01, 0.51, -2.26]]}]}, "ground_state": {"method": "r²SCAN+rVV10", "program": "dft", "energy_above_hull_meV_per_atom": 0, "magnetic_order": "none"}, "notes_on_the_results": {"notes": ["The field's k-mesh was a little too coarse. So HSE06's response is corrected by two thirds of the change that r²SCAN shows from that mesh to a converged one, since HSE06's electronic permittivity changed by about that share in our tests. Uncorrected, the mean electronic permittivity is 3.97."]}, "run_times": {"this_property": ["HSE06 single point (12 atoms, 12 k-points): 15 s on 16 vCPUs (AMD EPYC).", "HSE06 DFPT permittivity and Born charges with their ground state (12 atoms, 12 k-points): 19 min on 16 vCPUs (AMD EPYC).", "r²SCAN DFPT permittivity and Born charges with their ground state (12 atoms, 12 k-points): 69 s on 16 vCPUs (AMD EPYC).", "r²SCAN DFPT permittivity and Born charges with their ground state (12 atoms, 48 k-points, further k-points of its own for the field's response): 35 s on 16 vCPUs (Intel Xeon).", "Together these used 5.5 vCPU-hours."]}}